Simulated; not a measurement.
{"formula": "Ba2Pd6ZnGa", "space_group": "C2/m", "property": "orbital make-up of the electronic states", "method": {"name": "r²SCAN, with Löwdin's projections of the states", "program": "our DFT code", "known_error": "In our tests on 61 crystals, our DFT code and VASP agreed within 0.05 eV on a centre and 1 point on a share nine times in ten, but another choice of orbitals often changes a share by 10 to 60% of itself, and typically moves a centre by 0.1 eV, or by 0.3 for an early metal's d and 0.7 for a metal's p."}, "notes": ["Our DFT code projects the states on free atoms' orbitals, made orthogonal by Löwdin's method, and our own script averages over energy, so counts and shares are approximate.", "A shell's centre is the mean energy of the middle 80% of its filled states, over all its element's atoms, and its marks are the means around their 10% and 90% points. Its count includes its share of the bonds, so a formally empty shell has one too.", "In our tests against measurement (in arXiv:1505.05245 and arXiv:2007.11150), r²SCAN put the d states of Zn and Cd 1.6 to 3.2 eV too high.", "Energies are from the Fermi level, and states are counted down to −12 eV, or −17 for Ba 5p, Zn 3d, Ga 4s and Ga 4p. A shell may have gaps between its marks, so its centre is a mean and needn't be a level. Weight in a distant band can pull a mark far out, and the centre too.", "Densities of states are of both spins, and are converged to about 5%, except beside narrow peaks and in dips. Those at the Fermi level are averaged over about 0.1 eV, so beside a steep edge they take in its tail.", "The rest of the states lies in shells that aren't named, such as most elements' outer s, or in no orbital, as between the atoms. Most metals' empty p shells aren't projected on, so their neighbours' counts and shares take in part of that weight.", "The empty d shell of Ba is projected on for the shares, and not for the counts.", "The d shell of Ba is wide enough to take in part of the neighbours' states, so its weight at the Fermi level can be too high.", "These states are calculated without spin–orbit coupling, which would split Ba 5p."], "values": {"filled_shells": {"Ba 5p": {"electrons_per_atom": 6.0, "centre_eV": -13.35, "lower_mark_eV": -13.5, "upper_mark_eV": -12.8}, "Pd 4d": {"electrons_per_atom": 9.5, "centre_eV": -2.59, "lower_mark_eV": -4.0, "upper_mark_eV": -1.3}, "Zn 3d": {"electrons_per_atom": 10.0, "centre_eV": -7.12, "lower_mark_eV": -7.3, "upper_mark_eV": -6.8}, "Ga 4s": {"electrons_per_atom": 1.3, "centre_eV": -6.59, "lower_mark_eV": -7.7, "upper_mark_eV": -1.9}, "Ga 4p": {"electrons_per_atom": 2.2, "centre_eV": -2.78, "lower_mark_eV": -5.2, "upper_mark_eV": -0.5}}, "states_at_the_fermi_level_per_eV_per_atom": 0.3, "mean_states_per_eV_per_atom_in_ranges_from_the_fermi_level": {"−1.5 to 0 eV": 0.68, "−0.3 to 0 eV": 0.29, "0 to 0.3 eV": 0.32, "0 to 1.5 eV": 0.38}, "shares_at_the_fermi_level_percent": {"Pd 4d": 27, "Ga 4p": 18, "Ba 5d": 15, "Ga 4s": 2, "the rest": 38}, "states_at_the_fermi_level_per_eV_per_atom_of_its_element": {"Ba 5d": 0.23, "Pd 4d": 0.13, "Zn 3d": 0.007, "Ga 4s": 0.049, "Ga 4p": 0.55}}, "structure": {"cell": {"a": 12.353, "b": 5.623, "c": 8.379, "beta": 131.97}, "sites": [["Ba", "4i", 0.2539, 0, 0.8007], ["Pd", "4i", 0.2499, 0, 0.3927], ["Pd", "8j", 0.017, 0.2477, 0.2715], ["Zn", "2a", 0, 0, 0], ["Ga", "2d", 0, 0.5, 0.5]], "relaxed_in": "r²SCAN", "starting_structure": "a calculated one from the Alexandria database"}, "ground_state": {"method": "r²SCAN", "program": "our DFT code", "energy_above_hull_meV_per_atom": 67, "magnetic_order": "none"}, "notes_on_the_results": {"notes": ["Within 1.5 eV of the Fermi level the density of states, per eV and atom and averaged over about 0.1 eV, is highest (2.25) at the lower end of that range. Within 1.5 eV of the Fermi level it is lowest (0.21) at −0.45 eV."]}, "run_times": {"this_property": ["Our DFT code, r²SCAN single point with density of states, 2 runs (10 atoms, 8×8×8 k-mesh, 14×14×14 k-mesh for the density of states): 2.2 min each on 16 vCPUs (Intel Xeon).", "Of these, the runs added for the analysis of the shells (methods run: r²SCAN) used 35 vCPU-minutes.", "Of these, the runs added for the analysis of the Fermi level (methods run: r²SCAN) used 35 vCPU-minutes.", "A calculation may also rest on runs that weren't added for it."]}}